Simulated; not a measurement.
{"formula": "CaPd2Cu3", "space_group": "P6/mmm", "property": "relaxed structure and formation energy", "method": {"name": "r²SCAN", "program": "dft", "known_error": "On alloys and other crystals with few anions or none in our tests, it missed measured formation enthalpies by 0.05 eV per atom and volumes by 1.5% on average. Its competing phases and elements may have used one too. Put on one zero, their energies agreed within 0.13 meV per atom in nine of ten, but about one magnetic run in fifty ended in another state."}, "notes": ["A learned potential took the relaxation's first steps, and DFT finished it. No distortion of lower symmetry was looked for, except any that an order of spins or orbitals brings, so the crystal may be unstable against one.", "The hull is built from a list of measured and predicted phases of these elements, in the same method. Most of those were relaxed by a learned potential and then loosely by DFT, which in a few left the potential's cell as it was.", "In our tests the cohesive energies of 22 transition metals missed by 0.4 eV per atom on average, and a compound carries its elements' errors in proportion.", "The states at the Fermi level are averaged over about 0.1 eV.", "The formation energy is relative to fcc Ca, fcc Pd (ferromagnetic in r²SCAN, unlike the real metal; the moments lower that metal by about 10 meV per Pd atom) and fcc Cu.", "Our list of phases has no other structure of this formula, so none was compared."], "structure": {"cell": {"a": 5.096, "c": 4.241}, "sites": [["Ca", "1a", 0, 0, 0], ["Pd", "2c", "1/3", "2/3", 0], ["Cu", "3g", 0.5, 0, 0.5]], "relaxed_in": "r²SCAN", "before_relaxation": {"source": "a calculated one from the Alexandria database", "space_group": "P6/mmm", "cell": {"a": 5.162, "c": 4.288}, "sites": [["Ca", "1a", 0, 0, 0], ["Pd", "2c", "1/3", "2/3", 0], ["Cu", "3g", 0.5, 0, 0.5]]}}, "values": {"formation_energy_eV_per_atom": -0.349, "energy_above_hull_meV_per_atom": 9, "cohesive_energy_eV_per_atom": 4.01, "band_gap_eV": 0.0, "states_at_fermi_level_per_eV_per_atom": 0.3, "unenhanced_sommerfeld_coefficient_mJ_per_K2_per_mol_of_atoms": 0.7, "density_g_per_cm3": 7.72, "volume_Å3_per_atom": 15.9, "magnetic_order": "none", "dimensions_of_bonding": 3, "is_polar": false, "nearest_neighbours_Å": {"Cu–Cu": 2.55, "Pd–Cu": 2.58, "Ca–Pd": 2.94}, "neighbours": {"Ca": "6 Pd at 2.94 Å and 12 Cu at 3.31 Å", "Pd": "6 Cu at 2.58 Å, 3 Ca at 2.94 Å and 3 Pd at 2.94 Å", "Cu": "4 Cu at 2.55 Å, 4 Pd at 2.58 Å and 4 Ca at 3.31 Å [distorted icosahedron]"}, "lowest_mixture_of_other_formulas": [{"formula": "CaPd2", "space_group": "Fd-3m", "share_of_atoms": 0.5, "formation_energy_eV_per_atom": -0.716, "structure_is_from": "the Materials Project"}, {"formula": "Cu", "share_of_atoms": 0.5}], "energy_above_that_mixture_meV_per_atom": 9}, "notes_on_the_results": {"notes": ["The relaxed crystal is itself among the listed phases, one from Alexandria.", "No lower state came from starting with parallel spins."]}, "run_times": {"relaxation_and_ground_state": ["The learned potential PET-MAD, first guess at the structure, which DFT may not use (6 atoms): 9 s on 4 vCPUs (Intel Xeon).", "r²SCAN single point, 5 runs (6 atoms): from 6 s (441 k-points, light settings) to 16 s (1,200 k-points) on 4 vCPUs (AMD EPYC), summing to 48 s.", "r²SCAN relaxation (6 atoms, 576 k-points, 5 steps): 14 s on 4 vCPUs (AMD EPYC).", "r²SCAN relaxation (6 atoms, 1,200 k-points, 4 steps): 8 s on 16 vCPUs (AMD EPYC).", "r²SCAN single point with band energies (6 atoms, 576 k-points, bands at 209 k-points): 14 s on 4 vCPUs (AMD EPYC).", "Together these used 7.8 vCPU-minutes."]}}